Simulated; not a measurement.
{"subject": "Diffusion of Ge along the coincidence interface of Mo(110) with Ti-terminated TiN(111)", "series": ["Solutes and the host's own atoms diffusing along the coincidence interface of Mo(110) with Ti-terminated TiN(111), in which the moving element changes", "Diffusion of Ge along interfaces of Mo (bcc), in which the liner or cap changes"], "method": "Plane-wave PAW r²SCAN in our DFT code, at a cutoff of 510 eV, with no spin–orbit coupling, zero-point energy, tunnelling or entropy. The periodic cell has 175 sites and one defect, 7.7 Å from its images. Its size is fixed, as are the atoms at its second interface, 13.5 Å away through the Mo and 9.6 Å on the other side. The perfect crystal's cell has 128 sites, and meshes that are about as dense. A learned potential proposed the defect's forms and the hops between them, some of several atoms at once, from 4.5 Å into the Mo, where heights are negative, to 1.0 Å beyond the interface. The guest wasn't tried on the sites of the TiN or inside that, where it may lie lower. An optimiser of ours then relaxed on r²SCAN's forces the forms that might be lowest, and the forms and saddles of the lowest routes, aiming at 0.03 eV/Å, on 4 k-points and with a Gaussian smearing of 0.25 eV. Those runs had no spin. Hops in which atoms pass from site to site in a ring round the cell were left out. Each relaxed hop was traced from end to end, in steps that move no atom by more than about 1 Å, so a short one may have no points but its ends and its top. No frequencies were calculated. Each energy is a single point on 24 k-points, with a search for lower electronic states, extrapolated from a smearing of 0.15 eV. There the program solves a few k-points and interpolates to the rest, and the search's trials take a coarser mesh. The other methods are such single points on r²SCAN's deciding structures, on 24 k-points, scaled to their own volume of Mo: PBEsol (480 eV, lengths × 0.9932) and RPBE (480 eV, lengths × 1.008). Lengths, charges and moments are r²SCAN's. A route is a chain of hops that carries Ge on without end, at least partly along the named direction, and its migration barrier is its highest point over that defect's lowest form. A guest and its vacancy or extra atom travel together, within about half the cell's width, so routes on which they part are left out. Each activation energy counts from the lowest state in its own cell, so where the interface binds the mover it can have a higher one than the crystal and still carry more. An activation energy adds the cost of forming that defect from the lowest state of Ge in the same cell, with the host's atoms taken from or given to the perfect crystal.", "known_errors": "In random cases without a gap, a second search, twice as hard and on another potential, changed the easiest direction's value by 0.03 eV on average (2% of the mean value), and by over 0.1 eV in 4 of 32, and the other direction's by 0.02 eV on average (1% of the mean value), and by over 0.1 eV in 3 of 32. In tests, mostly of metals' grain boundaries, a new search in a cell of about twice the area changed the easiest direction's value by 0.15 eV on average (8% of the mean value), and by over 0.1 eV in 7 of 12, and the other direction's by 0.13 eV on average (6% of the mean value), and by over 0.1 eV in 3 of 11. One ordered boundary or interface at 0 K isn't a real one, which is more disordered and has many routes.", "lab_check": "This sort missed its lab check, of activation energies along wires' interfaces. Differences between liners or caps were off by 0.39 eV, or 128% of their measured size. Real liners and caps are often amorphous, and ours are crystals.", "clean_interface": {"method": "r²SCAN", "surface_cells_of_wire_and_partner": [14, 13], "angle_between_their_shortest_lattice_vectors_deg": 0.8, "wire_strain_percent": 0, "partner_principal_strains_percent": [0.2, -2.7], "wire_thickness_A": 13.5, "partner_thickness_A": 9.7, "wire_atoms_in_a_full_layer": 14, "wire_atoms_added_at_the_interface": 0, "wires_outer_layers": [{"atoms": 14, "spacing_from_the_partners_first_layer_A": 2.35}], "pairs_across_the_interface": {"Mo-N": {"shortest_A": 3.59}, "Mo-Ti": {"shortest_A": 2.71, "within_3.77_A": {"pairs_per_nm2": 51.9, "mean_A": 3.07}}}, "work_of_separation_J_m2": 5.09, "work_of_parting_one_layer_within_the_wire_J_m2": 6.05, "found_by": "learned potentials' searches over translations and the number of the wire's atoms, with the lowest forms relaxed in r²SCAN. The orientation and termination were chosen, and the interface was kept sharp."}, "in_the_perfect_crystal": [{"defect": "Ge on a site", "searched": {"PET-MAD": {"starts": 5, "forms": 1}, "r²SCAN": {"forms": 1}}, "forms": [{"form": "A", "Ge": {"neighbours_A": {"Mo": [2.75, 2.75, 2.75, 2.76, 2.76, 2.76, 2.76, 2.76, 3.12, 3.12, 3.12, 3.12, 3.12, 3.12]}, "next_atom_beyond_those_A": 4.46, "Voronoi_volume_A3": 15.9, "from_the_nearest_Mo_site_A": 0.0, "Bader_charge_e": -0.57}, "over_the_lowest_form_eV": {"r²SCAN": 0.0}}], "lowest_form_over_the_lowest_state_of_Ge_here_eV": {"r²SCAN": 0.0, "PBEsol": 0.0, "RPBE": 0.0}}, {"defect": "Ge in place of Mo, with one Mo vacancy", "searched": {"PET-MAD": {"starts": 25, "forms": 7, "paths": 15}, "r²SCAN": {"forms": 2, "paths": 2}}, "forms": [{"form": "A", "Ge": {"neighbours_A": {"Mo": [2.7, 2.7, 2.7, 2.81, 2.81, 2.81, 2.93, 2.99, 2.99, 2.99, 3.24, 3.25, 3.25]}, "next_atom_beyond_those_A": 4.28, "Voronoi_volume_A3": 17.7, "from_the_nearest_Mo_site_A": 0.2, "Bader_charge_e": -0.55}, "emptiest_Mo_site_before_it_was_emptied": {"neighbours_A": {"Mo": [2.73, 2.73, 2.73, 2.73, 2.73, 2.73, 2.73, 2.73, 3.15, 3.15, 3.15, 3.15, 3.15, 3.15]}, "next_atom_beyond_those_A": 4.46, "Voronoi_volume_A3": 15.6}, "nearest_atom_to_that_site_now_A": 2.52, "Ge_to_that_A": 2.52, "over_the_lowest_form_eV": {"r²SCAN": 0.0}}, {"form": "B", "Ge": {"neighbours_A": {"Mo": [2.73, 2.73, 2.73, 2.73, 2.77, 2.77, 2.77, 2.77, 3.11, 3.11, 3.11, 3.11, 3.16]}, "next_atom_beyond_those_A": 4.41, "Voronoi_volume_A3": 16.2, "from_the_nearest_Mo_site_A": 0.04, "Bader_charge_e": -0.63}, "emptiest_Mo_site_before_it_was_emptied": {"neighbours_A": {"Mo": [2.73, 2.73, 2.73, 2.73, 2.73, 2.73, 2.73, 2.73, 3.15, 3.15, 3.15, 3.15, 3.15, 3.15]}, "next_atom_beyond_those_A": 4.46, "Voronoi_volume_A3": 15.6}, "nearest_atom_to_that_site_now_A": 2.71, "Ge_to_that_A": 3.11, "over_the_lowest_form_eV": {"r²SCAN": 0.33}}], "lowest_form_over_the_lowest_state_of_Ge_here_eV": {"r²SCAN": 2.68, "PBEsol": 2.64, "RPBE": 2.41}, "main_hops": [{"hop": 1, "between_forms": ["A", "A"], "atoms_that_move_A": [["Ge", 2.32]], "Ge_at_the_top": {"neighbours_A": {"Mo": [2.63, 2.63, 2.63, 2.63, 2.64, 2.64]}, "next_atom_beyond_those_A": 3.41, "Voronoi_volume_A3": 19.2, "Bader_charge_e": -0.4}, "top_over_its_two_ends_eV": {"r²SCAN": [0.41, 0.41]}, "top_over_the_lowest_form_eV": {"r²SCAN": 0.41}}, {"hop": 2, "between_forms": ["A", "B"], "atoms_that_move_A": [["Mo", 2.69]], "Mo_at_the_top": {"neighbours_A": {"Mo": [2.65, 2.65, 2.66, 2.69, 2.69], "Ge": [2.67]}, "next_atom_beyond_those_A": 3.28, "Voronoi_volume_A3": 19.2, "Bader_charge_e": 0.17}, "top_over_its_two_ends_eV": {"r²SCAN": [1.52, 1.19]}, "top_over_the_lowest_form_eV": {"r²SCAN": 1.52}}], "lowest_route_in_any_direction": {"hops_in_a_repeat": 5, "repeat_A": 2.74, "highest_hop": 2, "migration_barrier_eV": {"r²SCAN": 1.52, "PBEsol": 1.4, "RPBE": 1.35}}}, {"defect": "Ge as an interstitial, or on a site beside an interstitial Mo atom", "not_calculated": "The learned potential put this defect's forms, and any routes that it found, over 1 eV above another's."}], "at_the_interface": [{"defect": "Ge on a site", "searched": {"PET-MAD": {"starts": 44, "forms": 28}, "r²SCAN": {"forms": 10}}, "forms": [{"form": "A", "Ge": {"height_A": -1.17, "neighbours_A": {"Mo": [2.7, 2.7, 2.7, 2.72, 2.8, 2.83, 3.09, 3.1, 3.12, 3.28], "Ti": [2.7, 3.0, 3.06]}, "next_atom_beyond_those_A": 3.53, "Voronoi_volume_A3": 16.3, "from_the_nearest_Mo_site_A": 0.1, "Bader_charge_e": -0.85}, "over_the_lowest_form_eV": {"r²SCAN": 0.0}}, {"form": "B", "Ge": {"height_A": -1.1, "neighbours_A": {"Ti": [2.71, 2.85, 3.01], "Mo": [2.72, 2.72, 2.74, 2.77, 2.81, 2.87, 3.04, 3.15, 3.18, 3.21]}, "next_atom_beyond_those_A": 3.71, "Voronoi_volume_A3": 16.4, "from_the_nearest_Mo_site_A": 0.14, "Bader_charge_e": -0.89}, "over_the_lowest_form_eV": {"r²SCAN": 0.04}}, {"form": "C", "Ge": {"height_A": -1.12, "neighbours_A": {"Ti": [2.71, 2.83, 3.08], "Mo": [2.71, 2.74, 2.77, 2.79, 2.79, 2.81, 3.01, 3.09, 3.13, 3.17]}, "next_atom_beyond_those_A": 3.71, "Voronoi_volume_A3": 16.2, "from_the_nearest_Mo_site_A": 0.09, "Bader_charge_e": -0.9}, "over_the_lowest_form_eV": {"r²SCAN": 0.05}}], "lowest_form_over_the_lowest_state_of_Ge_here_eV": {"r²SCAN": 0.0, "PBEsol": 0.0, "RPBE": 0.0}}, {"defect": "Ge in place of Mo, with one Mo vacancy", "searched": {"PET-MAD": {"starts": 312, "forms": 282, "paths": 591}, "r²SCAN": {"forms": 30, "paths": 15, "further_tops_looked_at": 19}}, "forms": [{"form": "A", "Ge": {"height_A": -1.13, "neighbours_A": {"Mo": [2.67, 2.73, 2.8, 2.83, 2.93, 2.94, 3.09, 3.29], "Ti": [2.68, 2.89, 3.24]}, "next_atom_beyond_those_A": 3.38, "Voronoi_volume_A3": 18.5, "from_the_nearest_Mo_site_A": 0.28, "Bader_charge_e": -0.86}, "emptiest_Mo_site_before_it_was_emptied": {"height_A": -1.2, "neighbours_A": {"Mo": [2.66, 2.69, 2.71, 2.71, 2.73, 2.75, 3.13, 3.14, 3.15, 3.22], "Ti": [2.72, 3.0, 3.15]}, "next_atom_beyond_those_A": 3.6, "Voronoi_volume_A3": 16.1}, "nearest_atom_to_that_site_now_A": 2.42, "Ge_to_that_A": 2.42, "over_the_lowest_form_eV": {"r²SCAN": 0.0}}, {"form": "B", "Ge": {"height_A": -1.13, "neighbours_A": {"Ti": [2.69, 2.85], "Mo": [2.69, 2.71, 2.79, 2.87, 2.95, 2.96, 3.06, 3.3]}, "next_atom_beyond_those_A": 3.38, "Voronoi_volume_A3": 18.7, "from_the_nearest_Mo_site_A": 0.24, "Bader_charge_e": -0.87}, "emptiest_Mo_site_before_it_was_emptied": {"height_A": -1.21, "neighbours_A": {"Mo": [2.68, 2.68, 2.69, 2.71, 2.74, 2.75, 3.12, 3.14, 3.19, 3.22], "Ti": [2.73, 3.05, 3.12]}, "next_atom_beyond_those_A": 3.61, "Voronoi_volume_A3": 16.2}, "nearest_atom_to_that_site_now_A": 2.46, "Ge_to_that_A": 2.46, "over_the_lowest_form_eV": {"r²SCAN": 0.01}}, {"form": "C", "Ge": {"height_A": -1.13, "neighbours_A": {"Mo": [2.69, 2.74, 2.75, 2.77, 2.86, 3.05, 3.06, 3.19, 3.31], "Ti": [2.73, 2.79, 3.14]}, "next_atom_beyond_those_A": 3.64, "Voronoi_volume_A3": 17.7, "from_the_nearest_Mo_site_A": 0.17, "Bader_charge_e": -0.92}, "emptiest_Mo_site_before_it_was_emptied": {"height_A": -1.21, "neighbours_A": {"Mo": [2.68, 2.68, 2.69, 2.71, 2.74, 2.75, 3.12, 3.14, 3.19, 3.22], "Ti": [2.73, 3.05, 3.12]}, "next_atom_beyond_those_A": 3.61, "Voronoi_volume_A3": 16.2}, "nearest_atom_to_that_site_now_A": 2.62, "Ge_to_that_A": 2.81, "over_the_lowest_form_eV": {"r²SCAN": 0.02}}, {"form": "D", "Ge": {"height_A": -1.18, "neighbours_A": {"Mo": [2.67, 2.71, 2.71, 2.72, 2.82, 3.06, 3.09, 3.11], "Ti": [2.69, 3.01, 3.01]}, "next_atom_beyond_those_A": 3.36, "Voronoi_volume_A3": 17.6, "from_the_nearest_Mo_site_A": 0.13, "Bader_charge_e": -0.88}, "emptiest_Mo_site_before_it_was_emptied": {"height_A": -1.17, "neighbours_A": {"Mo": [2.71, 2.72, 2.72, 2.74, 2.75, 2.78], "Ti": [2.79, 2.84]}, "next_atom_beyond_those_A": 3.14, "Voronoi_volume_A3": 16.5}, "nearest_atom_to_that_site_now_A": 2.67, "Ge_to_that_A": 2.81, "over_the_lowest_form_eV": {"r²SCAN": 0.23}}, {"form": "E", "Ge": {"height_A": -1.18, "neighbours_A": {"Mo": [2.68, 2.68, 2.69, 2.72, 2.75, 2.8, 3.05, 3.08, 3.31], "Ti": [2.71, 2.98, 3.06]}, "next_atom_beyond_those_A": 3.53, "Voronoi_volume_A3": 16.3, "from_the_nearest_Mo_site_A": 0.09, "Bader_charge_e": -0.94}, "emptiest_Mo_site_before_it_was_emptied": {"height_A": -3.43, "neighbours_A": {"Mo": [2.7, 2.71, 2.72, 2.72, 2.73, 2.73, 2.74, 2.78, 3.13, 3.13, 3.14, 3.15, 3.16, 3.16]}, "next_atom_beyond_those_A": 4.43, "Voronoi_volume_A3": 15.6}, "nearest_atom_to_that_site_now_A": 2.67, "Ge_to_that_A": 3.18, "over_the_lowest_form_eV": {"r²SCAN": 0.46}}, {"form": "F", "Ge": {"height_A": -1.18, "neighbours_A": {"Mo": [2.67, 2.68, 2.69, 2.72, 2.75, 2.8, 3.03, 3.06, 3.32], "Ti": [2.71, 3.0, 3.04]}, "next_atom_beyond_those_A": 3.53, "Voronoi_volume_A3": 16.3, "from_the_nearest_Mo_site_A": 0.11, "Bader_charge_e": -0.95}, "emptiest_Mo_site_before_it_was_emptied": {"height_A": -3.43, "neighbours_A": {"Mo": [2.71, 2.71, 2.72, 2.72, 2.72, 2.73, 2.74, 2.77, 3.13, 3.13, 3.13, 3.14, 3.16, 3.16]}, "next_atom_beyond_those_A": 4.44, "Voronoi_volume_A3": 15.6}, "nearest_atom_to_that_site_now_A": 2.66, "Ge_to_that_A": 3.22, "over_the_lowest_form_eV": {"r²SCAN": 0.48}}], "lowest_form_over_the_lowest_state_of_Ge_here_eV": {"r²SCAN": 2.44, "PBEsol": 2.42, "RPBE": 2.19}, "main_hops": [{"hop": 1, "between_forms": ["A", "F"], "atoms_that_move_A": [["Mo", 2.68], ["Ge", 2.49]], "Ge_at_the_top": {"height_A": -1.1, "neighbours_A": {"Mo": [2.66, 2.67, 2.71, 2.75, 2.79, 2.85, 2.94, 3.14], "Ti": [2.68, 2.88, 3.04]}, "next_atom_beyond_those_A": 3.47, "Voronoi_volume_A3": 16.6, "Bader_charge_e": -0.93}, "top_over_its_two_ends_eV": {"r²SCAN": [1.32, 0.85]}, "top_over_the_lowest_form_eV": {"r²SCAN": 1.32}}, {"hop": 2, "between_forms": ["one that isn't listed", "one that isn't listed"], "atoms_that_move_A": [["Mo", 2.67]], "Mo_at_the_top": {"height_A": -2.48, "neighbours_A": {"Mo": [2.63, 2.66, 2.67, 2.71, 2.75], "Ge": [2.65]}, "next_atom_beyond_those_A": 3.19, "Voronoi_volume_A3": 19.0, "Bader_charge_e": 0.14}, "top_over_the_lowest_form_eV": {"r²SCAN": 1.42}}, {"hop": 3, "between_forms": ["D", "E"], "atoms_that_move_A": [["Mo", 2.66]], "Mo_at_the_top": {"height_A": -2.56, "neighbours_A": {"Mo": [2.65, 2.65, 2.66, 2.69, 2.82], "Ge": [2.73]}, "next_atom_beyond_those_A": 3.15, "Voronoi_volume_A3": 19.3, "Bader_charge_e": 0.17}, "top_over_its_two_ends_eV": {"r²SCAN": [1.28, 1.05]}, "top_over_the_lowest_form_eV": {"r²SCAN": 1.51}}], "lowest_route_along_[-111]": {"hops_in_a_repeat": 15, "repeat_A": {"[-111]": 7.28, "[1-12]": 2.57}, "highest_hop": 3, "migration_barrier_eV": {"r²SCAN": 1.51, "PBEsol": 1.42, "RPBE": 1.38}}, "lowest_route_along_[1-12]": {"hops_in_a_repeat": 15, "repeat_A": {"[-111]": 7.28, "[1-12]": 2.57}, "highest_hop": 3, "migration_barrier_eV": {"r²SCAN": 1.51, "PBEsol": 1.42, "RPBE": 1.38}}}, {"defect": "Ge as an interstitial, or on a site beside an interstitial Mo atom", "searched": {"PET-MAD": {"starts": 332, "forms": 90, "paths": 633}, "r²SCAN": {"forms": 13, "paths": 13, "further_tops_looked_at": 10}}, "forms": [{"form": "A", "Ge": {"height_A": -0.48, "neighbours_A": {"Mo": [2.32, 2.32, 2.47, 2.48], "Ti": [2.4, 2.41]}, "next_atom_beyond_those_A": 2.87, "Voronoi_volume_A3": 12.8, "from_the_nearest_Mo_site_A": 1.72, "Bader_charge_e": -1.19}, "over_the_lowest_form_eV": {"r²SCAN": 0.0}}, {"form": "B", "Ge": {"height_A": -0.49, "neighbours_A": {"Mo": [2.31, 2.33, 2.48, 2.48], "Ti": [2.4, 2.43]}, "next_atom_beyond_those_A": 2.85, "Voronoi_volume_A3": 12.8, "from_the_nearest_Mo_site_A": 1.59, "Bader_charge_e": -1.19}, "over_the_lowest_form_eV": {"r²SCAN": 0.03}}, {"form": "C", "Ge": {"height_A": -0.49, "neighbours_A": {"Mo": [2.31, 2.33, 2.46, 2.48], "Ti": [2.39, 2.44]}, "next_atom_beyond_those_A": 2.87, "Voronoi_volume_A3": 12.8, "from_the_nearest_Mo_site_A": 1.58, "Bader_charge_e": -1.18}, "over_the_lowest_form_eV": {"r²SCAN": 0.07}}, {"form": "D", "Ge": {"height_A": -0.51, "neighbours_A": {"Mo": [2.31, 2.34, 2.45, 2.49], "Ti": [2.38, 2.47]}, "next_atom_beyond_those_A": 2.86, "Voronoi_volume_A3": 12.9, "from_the_nearest_Mo_site_A": 1.46, "Bader_charge_e": -1.16}, "host_atoms_well_off_their_sites": 1, "over_the_lowest_form_eV": {"r²SCAN": 0.27}}], "lowest_form_over_the_lowest_state_of_Ge_here_eV": {"r²SCAN": 3.15, "PBEsol": 3.17, "RPBE": 3.0}, "main_hops": [{"hop": 1, "between_forms": ["D", "A"], "atoms_that_move_A": [["Ge", 2.91], ["Mo", 1.48]], "Ge_at_the_top": {"height_A": -0.85, "neighbours_A": {"Mo": [2.37, 2.39, 2.72, 2.72, 2.73, 2.82], "Ti": [2.62, 2.69, 2.8]}, "next_atom_beyond_those_A": 3.24, "Voronoi_volume_A3": 14.6, "Bader_charge_e": -0.96}, "top_over_its_two_ends_eV": {"r²SCAN": [1.67, 1.95]}, "top_over_the_lowest_form_eV": {"r²SCAN": 1.95}}], "lowest_route_along_[-111]": {"hops_in_a_repeat": 7, "repeat_A": {"[-111]": 7.28, "[1-12]": 2.57}, "highest_hop": 1, "migration_barrier_eV": {"r²SCAN": 1.95, "PBEsol": 1.88, "RPBE": 1.8}}, "lowest_route_along_[1-12]": {"hops_in_a_repeat": 7, "repeat_A": {"[-111]": 7.28, "[1-12]": 2.57}, "highest_hop": 1, "migration_barrier_eV": {"r²SCAN": 1.95, "PBEsol": 1.88, "RPBE": 1.8}}}], "result": {"in the perfect crystal": {"carried_in_r²SCAN_by": "Ge in place of Mo, with one Mo vacancy", "activation_energy_eV": {"r²SCAN": 4.2, "PBEsol": 4.04, "RPBE": 3.76}}, "along [-111]": {"carried_in_r²SCAN_by": "Ge in place of Mo, with one Mo vacancy", "activation_energy_eV": {"r²SCAN": 3.95, "PBEsol": 3.84, "RPBE": 3.57}}, "along [1-12]": {"carried_in_r²SCAN_by": "Ge in place of Mo, with one Mo vacancy", "activation_energy_eV": {"r²SCAN": 3.95, "PBEsol": 3.84, "RPBE": 3.57}}, "segregation_energy_eV_negative_if_bound": {"r²SCAN": -0.64, "PBEsol": -0.58, "RPBE": -0.58}, "easiest_top_over_the_lowest_state_in_the_perfect_crystal_eV": {"r²SCAN": 3.32, "PBEsol": 3.26, "RPBE": 2.99}, "easiest_direction_less_the_perfect_crystal_eV": {"r²SCAN": -0.25, "PBEsol": -0.2, "RPBE": -0.2}, "agreement": "The methods agree on the sign. In r²SCAN, PBEsol and RPBE the activation energy is lower along the interface. They span 0.05 eV, or 20% of the largest.", "with_the_segregation_energy_counted": {"about": "That difference plus the segregation energy is the change in the activation energy of the flux of Ge, while it's dilute and in equilibrium with the perfect crystal. A strongly bound one soon fills its sites, and then gains less.", "easiest_direction_less_the_perfect_crystal_eV": {"r²SCAN": -0.88, "PBEsol": -0.78, "RPBE": -0.78}, "agreement": "The methods agree on the sign. In r²SCAN, PBEsol and RPBE that flux has a lower activation energy along the interface. They span 0.10 eV, or 11% of the largest."}, "second_code": "On the same structures and the relaxations' k-points, r²SCAN gives the easiest route a migration barrier of 1.51 eV in our DFT code and 1.51 eV in VASP, 0% apart.", "log10_rates": {"about": "The common logarithm of (kT/h) exp(−E/kT), per second, with that activation energy as E. The prefactor is assumed, and entropies and correlation are left out, so it may be off by a few powers of ten.", "at_100_C": {"easiest direction": {"r²SCAN": -40.5, "PBEsol": -39.0, "RPBE": -35.3, "spread": 5.2}, "perfect crystal": {"r²SCAN": -43.8, "PBEsol": -41.7, "RPBE": -37.9, "spread": 5.9}}, "at_400_C": {"easiest direction": {"r²SCAN": -16.4, "PBEsol": -15.6, "RPBE": -13.6, "spread": 2.8}, "perfect crystal": {"r²SCAN": -18.3, "PBEsol": -17.1, "RPBE": -15.0, "spread": 3.3}}}}, "structures": {"of": "Ge in place of Mo, with one Mo vacancy, at the interface, relaxed in r²SCAN", "cell_A": [[7.2762, 2.5725, 0.0], [-1.819, 12.8626, 0.0], [1.4082, 1.3979, 23.1221]], "interface_at_z_A": 11.56, "symbols": "N N N N N N N N N N N N N Ti Ti Ti Ti Ti Ti Ti Ti Ti Ti Ti Ti Ti Mo Mo Mo Mo Mo Mo Mo Mo Mo Mo Mo Mo Mo Mo Ti Ti Ti Ti Ti Ti Ti Ti Ti Ti Ti Ti Ti N N N N N N N N N N N N N Ti Ti Ti Ti Ti Ti Ti Ti Ti Ti Ti Ti Ti N N N N N N N N N N N N N Ti Ti Ti Ti Ti Ti Ti Ti Ti Ti Ti Ti Ti Mo Mo Mo Mo Mo Mo Mo Mo Mo Mo Mo Mo Mo Mo Mo Mo Mo Mo Mo Mo Mo Mo Mo Mo Mo Mo Mo Mo Mo Mo Mo Mo Mo Mo Mo Mo Mo Mo Mo Mo Mo Mo Mo Mo Mo Mo Mo Mo Mo Mo Mo Mo Mo Mo Mo Mo Mo Mo Mo Mo Mo Mo Mo Mo Mo Mo Mo Mo Ge", "lowest_form_A": [[0.02, 13.75, 18.85], [1.5, 11.16, 18.86], [6.19, 3.46, 18.85], [5.85, 13.73, 18.86], [7.36, 11.15, 18.87], [1.68, 6.02, 18.86], [2.94, 13.74, 18.85], [4.42, 11.15, 18.86], [5.99, 8.58, 18.86], [7.6, 6.03, 18.85], [3.03, 8.58, 18.87], [4.64, 6.02, 18.85], [3.26, 3.46, 18.85], [1.85, 2.61, 20.04], [1.47, 12.88, 20.05], [6.18, 5.19, 20.03], [5.85, 15.46, 20.05], [-0.0, 10.3, 20.05], [1.55, 7.74, 20.03], [4.77, 2.6, 20.05], [4.37, 12.88, 20.05], [5.86, 10.31, 20.04], [7.5, 7.76, 20.02], [2.92, 10.3, 20.05], [4.52, 7.74, 20.02], [3.21, 5.19, 20.02], [-0.44, 14.19, 22.39], [3.23, 3.9, 22.43], [2.43, 6.52, 22.39], [1.53, 9.12, 22.4], [0.56, 11.66, 22.37], [5.93, 3.9, 22.41], [5.13, 6.5, 22.4], [4.26, 9.12, 22.4], [3.32, 11.68, 22.38], [2.31, 14.2, 22.38], [7.82, 6.48, 22.42], [6.98, 9.1, 22.39], [6.07, 11.69, 22.39], [5.07, 14.22, 22.37], [4.39, 12.9, 12.72], [6.01, 10.31, 12.75], [1.46, 12.9, 12.74], [3.03, 10.29, 12.74], [4.67, 7.75, 12.73], [6.18, 5.18, 12.73], [0.03, 10.29, 12.69], [1.7, 7.75, 12.75], [3.27, 5.18, 12.73], [4.71, 2.6, 12.72], [0.34, 5.18, 12.73], [1.8, 2.6, 12.72], [5.77, 15.48, 12.72], [2.96, 12.03, 13.9], [4.54, 9.48, 13.91], [0.01, 12.03, 13.86], [1.57, 9.47, 13.9], [3.18, 6.91, 13.91], [4.7, 4.32, 13.92], [5.92, 12.04, 13.91], [0.23, 6.9, 13.91], [1.78, 4.32, 13.92], [3.26, 1.74, 13.92], [6.12, 6.91, 13.91], [7.61, 4.32, 13.92], [4.36, 14.6, 13.93], [2.92, 13.74, 15.12], [4.47, 11.18, 15.12], [-0.02, 13.74, 15.11], [1.52, 11.18, 15.1], [3.09, 8.61, 15.13], [4.64, 6.04, 15.13], [5.88, 13.75, 15.11], [0.15, 8.61, 15.13], [1.7, 6.04, 15.13], [3.22, 3.46, 15.13], [6.03, 8.62, 15.13], [7.57, 6.04, 15.13], [6.15, 3.46, 15.13], [1.48, 12.88, 16.38], [3.01, 10.32, 16.38], [5.83, 15.46, 16.39], [0.07, 10.32, 16.39], [1.63, 7.74, 16.39], [3.2, 5.17, 16.38], [4.42, 12.89, 16.39], [5.96, 10.32, 16.38], [7.53, 7.74, 16.38], [1.79, 2.6, 16.38], [4.58, 7.74, 16.38], [6.14, 5.17, 16.38], [4.72, 2.6, 16.39], [1.47, 14.6, 17.65], [2.97, 12.02, 17.65], [7.63, 4.31, 17.65], [0.05, 12.02, 17.65], [1.56, 9.44, 17.64], [3.12, 6.88, 17.64], [4.4, 14.6, 17.65], [5.9, 12.01, 17.64], [7.45, 9.44, 17.64], [1.75, 4.31, 17.65], [4.5, 9.44, 17.64], [6.08, 6.88, 17.64], [4.69, 4.32, 17.65], [4.59, 14.1, 1.48], [0.95, 1.24, 1.51], [0.05, 3.81, 1.53], [6.44, 8.96, 1.5], [5.51, 11.54, 1.47], [1.86, 14.1, 1.49], [2.77, 3.81, 1.53], [1.89, 6.39, 1.52], [0.97, 8.97, 1.48], [0.05, 11.54, 1.47], [5.5, 3.81, 1.51], [4.61, 6.39, 1.53], [3.71, 8.96, 1.49], [2.78, 11.54, 1.47], [3.68, 12.82, 3.72], [5.51, 15.39, 3.72], [6.42, 5.1, 3.74], [5.5, 7.67, 3.73], [4.6, 10.24, 3.71], [0.96, 12.82, 3.73], [1.88, 2.52, 3.74], [0.96, 5.1, 3.74], [0.04, 7.67, 3.72], [-0.86, 10.25, 3.72], [4.6, 2.52, 3.74], [3.69, 5.09, 3.74], [2.77, 7.67, 3.73], [1.87, 10.24, 3.71], [2.78, 11.53, 5.94], [4.6, 14.1, 5.97], [5.51, 3.79, 5.99], [4.59, 6.38, 5.97], [3.69, 8.96, 5.95], [0.05, 11.53, 5.96], [0.97, 1.22, 5.99], [0.05, 3.81, 5.97], [6.41, 8.96, 5.97], [5.5, 11.54, 5.95], [1.86, 14.08, 5.99], [2.78, 3.8, 5.98], [1.86, 6.38, 5.96], [0.95, 8.95, 5.94], [1.85, 10.23, 8.14], [3.71, 12.83, 8.18], [4.62, 2.53, 8.21], [3.68, 5.09, 8.2], [2.75, 7.66, 8.17], [-0.84, 10.23, 8.19], [5.56, 15.37, 8.23], [6.42, 5.09, 8.21], [5.48, 7.66, 8.19], [4.55, 10.25, 8.16], [1.01, 12.78, 8.24], [1.88, 2.51, 8.22], [0.94, 5.09, 8.2], [0.02, 7.67, 8.16], [0.87, 8.96, 10.4], [1.94, 14.15, 10.4], [2.76, 3.81, 10.41], [1.78, 6.37, 10.39], [5.48, 11.54, 10.36], [4.72, 14.14, 10.39], [5.54, 3.81, 10.42], [4.53, 6.35, 10.39], [3.62, 8.97, 10.38], [1.02, 1.23, 10.4], [7.28, 6.36, 10.4], [6.33, 8.93, 10.38], [2.55, 11.55, 10.43]], "top_of_the_easiest_route_A": [[0.02, 13.75, 18.85], [1.5, 11.16, 18.86], [6.19, 3.46, 18.85], [5.85, 13.73, 18.86], [7.36, 11.15, 18.87], [1.68, 6.02, 18.86], [2.94, 13.74, 18.85], [4.42, 11.15, 18.86], [5.99, 8.58, 18.86], [7.6, 6.03, 18.85], [3.03, 8.58, 18.87], [4.64, 6.02, 18.85], [3.26, 3.46, 18.85], [1.85, 2.61, 20.04], [1.47, 12.88, 20.05], [6.18, 5.19, 20.03], [5.85, 15.46, 20.05], [-0.0, 10.3, 20.05], [1.55, 7.74, 20.03], [4.77, 2.6, 20.05], [4.37, 12.88, 20.05], [5.86, 10.31, 20.04], [7.5, 7.76, 20.02], [2.92, 10.3, 20.05], [4.52, 7.74, 20.02], [3.21, 5.19, 20.02], [-0.44, 14.19, 22.39], [3.23, 3.9, 22.43], [2.43, 6.52, 22.39], [1.53, 9.12, 22.4], [0.56, 11.66, 22.37], [5.93, 3.9, 22.41], [5.13, 6.5, 22.4], [4.26, 9.12, 22.4], [3.32, 11.68, 22.38], [2.31, 14.2, 22.38], [7.82, 6.48, 22.42], [6.98, 9.1, 22.39], [6.07, 11.69, 22.39], [5.07, 14.22, 22.37], [4.36, 12.9, 12.75], [5.99, 10.33, 12.8], [1.41, 12.88, 12.7], [2.96, 10.3, 12.69], [4.63, 7.75, 12.68], [6.18, 5.18, 12.71], [0.01, 10.31, 12.76], [1.63, 7.74, 12.76], [3.26, 5.19, 12.72], [4.7, 2.6, 12.72], [0.32, 5.18, 12.72], [1.8, 2.61, 12.72], [5.79, 15.47, 12.73], [2.92, 12.01, 13.88], [4.5, 9.48, 13.86], [0.0, 12.03, 13.93], [1.55, 9.47, 13.92], [3.15, 6.92, 13.89], [4.69, 4.33, 13.91], [5.88, 12.04, 13.96], [0.19, 6.9, 13.93], [1.76, 4.34, 13.91], [3.25, 1.74, 13.92], [6.08, 6.92, 13.89], [7.6, 4.33, 13.92], [4.36, 14.6, 13.93], [2.9, 13.74, 15.11], [4.43, 11.17, 15.11], [-0.03, 13.75, 15.12], [1.51, 11.18, 15.12], [3.07, 8.62, 15.1], [4.62, 6.05, 15.11], [5.84, 13.75, 15.14], [0.12, 8.61, 15.15], [1.68, 6.05, 15.13], [3.21, 3.47, 15.12], [6.0, 8.62, 15.11], [7.56, 6.05, 15.12], [6.14, 3.46, 15.12], [1.47, 12.89, 16.39], [3.0, 10.31, 16.39], [5.82, 15.46, 16.39], [0.06, 10.32, 16.4], [1.62, 7.74, 16.39], [3.19, 5.17, 16.38], [4.4, 12.88, 16.39], [5.94, 10.32, 16.39], [7.51, 7.75, 16.38], [1.78, 2.61, 16.38], [4.56, 7.74, 16.37], [6.12, 5.18, 16.38], [4.71, 2.6, 16.38], [1.47, 14.6, 17.65], [2.97, 12.02, 17.65], [7.63, 4.32, 17.65], [0.05, 12.02, 17.65], [1.56, 9.44, 17.64], [3.12, 6.88, 17.64], [4.39, 14.6, 17.65], [5.9, 12.01, 17.65], [7.44, 9.44, 17.64], [1.75, 4.31, 17.64], [4.5, 9.44, 17.64], [6.07, 6.88, 17.64], [4.69, 4.32, 17.65], [4.62, 14.1, 1.49], [0.97, 1.24, 1.5], [0.07, 3.82, 1.53], [6.46, 8.97, 1.5], [5.53, 11.55, 1.48], [1.88, 14.1, 1.49], [2.79, 3.82, 1.52], [1.91, 6.4, 1.51], [0.99, 8.98, 1.49], [0.07, 11.54, 1.47], [5.52, 3.82, 1.51], [4.63, 6.4, 1.53], [3.73, 8.98, 1.49], [2.8, 11.54, 1.48], [3.72, 12.82, 3.72], [5.54, 15.39, 3.72], [6.46, 5.1, 3.73], [5.54, 7.68, 3.73], [4.64, 10.25, 3.72], [1.0, 12.82, 3.73], [1.91, 2.53, 3.73], [0.99, 5.11, 3.74], [0.08, 7.68, 3.72], [-0.82, 10.24, 3.72], [4.64, 2.52, 3.73], [3.72, 5.11, 3.73], [2.81, 7.69, 3.73], [1.91, 10.25, 3.72], [2.86, 11.53, 5.97], [4.66, 14.11, 5.97], [5.57, 3.82, 5.97], [4.65, 6.38, 5.94], [3.74, 8.98, 5.97], [0.1, 11.54, 5.95], [1.03, 1.24, 5.98], [0.11, 3.82, 5.95], [6.44, 8.99, 6.0], [5.55, 11.53, 5.98], [1.93, 14.11, 5.96], [2.84, 3.82, 5.97], [1.92, 6.4, 5.95], [1.0, 8.96, 5.95], [1.92, 10.28, 8.12], [3.8, 12.84, 8.17], [4.68, 2.54, 8.2], [3.74, 5.11, 8.19], [2.84, 7.66, 8.12], [-0.77, 10.23, 8.19], [5.59, 15.4, 8.21], [6.48, 5.09, 8.19], [5.57, 7.63, 8.13], [4.38, 9.84, 9.0], [1.06, 12.83, 8.2], [1.94, 2.54, 8.2], [1.0, 5.1, 8.18], [0.12, 7.7, 8.18], [1.36, 9.06, 10.35], [1.99, 14.19, 10.39], [2.81, 3.83, 10.4], [1.9, 6.38, 10.38], [5.76, 11.65, 10.43], [4.76, 14.14, 10.41], [5.58, 3.84, 10.41], [4.59, 6.44, 10.33], [0.26, 11.58, 10.38], [1.06, 1.26, 10.41], [7.34, 6.39, 10.38], [6.51, 9.04, 10.38], [2.99, 11.71, 10.43]]}, "run_times": ["search for forms and paths on the learned potential PET-MAD, 30 runs (127 to 176 atoms): 2 to 3,217 s each on 8 vCPUs (AMD EPYC, Intel Xeon).", "search for forms and paths on the learned potential PET-MAD, 2 runs (174 to 176 atoms): 3,127 to 6,019 s each on 16 vCPUs (AMD EPYC, Intel Xeon).", "force constants on the learned potential PET-MAD, from which DFT's optimiser starts, 28 runs (174 to 176 atoms): 37 to 282 s each on 8 vCPUs (AMD EPYC, Intel Xeon).", "r²SCAN relaxations of forms, paths and saddles in our DFT code, 35 runs (174 to 176 atoms): 13 to 315 s each on one H100.", "r²SCAN single point, with a search for lower electronic states, in our DFT code, 22 runs (127 to 176 atoms): 36 to 63 s each on one H100.", "PBEsol stresses of the perfect crystal, for its lattice, in our DFT code (1 atoms): 5 s on 16 vCPUs (AMD EPYC).", "PBEsol single point, with a search for lower electronic states, in our DFT code, 11 runs (127 to 176 atoms): 27 to 37 s each on one H100.", "RPBE stresses of the perfect crystal, for its lattice, in our DFT code (1 atoms): 4 s on 16 vCPUs (AMD EPYC).", "RPBE single point, with a search for lower electronic states, in our DFT code, 11 runs (127 to 176 atoms): 19 to 35 s each on one H100.", "r²SCAN single point, with a search for lower electronic states, in our DFT code (175 atoms): 56 s on one H200.", "PBEsol single point, with a search for lower electronic states, in our DFT code (175 atoms): 27 s on one H200.", "RPBE single point, with a search for lower electronic states, in our DFT code (175 atoms): 27 s on one H200.", "r²SCAN relaxations of forms, paths and saddles in our DFT code, 5 runs (127 to 128 atoms): 337 to 1,260 s each on 8 vCPUs (AMD EPYC 9755).", "r²SCAN single point, with a search for lower electronic states, in our DFT code (128 atoms): 387 s on 16 vCPUs (AMD EPYC).", "PBEsol single point, with a search for lower electronic states, in our DFT code (128 atoms): 217 s on 16 vCPUs (AMD EPYC).", "RPBE single point, with a search for lower electronic states, in our DFT code (128 atoms): 160 s on 16 vCPUs (AMD EPYC)."]}